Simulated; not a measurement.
{"material": "amorphous Al₆₄Si₂₅B₁₁ oxynitride with 39% N", "nominal_atomic_percent": {"Al": 27.12, "B": 4.66, "N": 22.47, "O": 35.15, "Si": 10.59}, "how_its_cells_were_made": "The learned potential PET-MAD-S 1.6 cooled 6 melts of about 99 atoms (starting temperature 3900 to 4400 K) at 110 to 120 K/ps, with its pressure corrected to DFT's, to 45% of their starting temperature, and then to 300 K in a few ps. VASP, in r²SCAN+rVV10 without spin, then relaxed each glass's atoms and volume at 0 K. Springs kept the hot anions from pairing. So fast a quench leaves more disorder than a real glass has, and the composition may really crystallise or unmix.", "caution": "Some of these results are doubtful; see the notes after them.", "cells": 6, "density": {"method": "The volume that VASP's r²SCAN+rVV10 gave after the learned potential's quench.", "known_error": "It was 4% from the measured density (root mean square) in 45 oxide glasses and dense films.", "g_per_cm3": 2.91}, "thermal_conductivity": {"method": "Calculated by the harmonic theory of Allen and Feldman, in r²SCAN+rVV10 without spin, by our plane-wave PAW DFT code. That relaxed each cell's atoms again at its volume, to 0.003 eV/Å, and found its force constants by perturbation theory, at 500 eV and Γ. They were interpolated to 4×4×4 wavevectors, with the long-ranged forces of the Born charges. A mode's diffusivity sums its couplings to the others by the heat flux, and we gave that sum's delta function a Gaussian's standard deviation of 1.6 to 1.7 meV, which is four spacings of the lower half of the modes. The modes have Bose–Einstein statistics, and the structure is frozen at every temperature. Anharmonicity, the long free paths of sound waves, any electrons' heat and a film's interfaces are left out.", "known_error": "It usually reads low, and it failed its check on films. For about 55 bulk oxide glasses at room temperature, it gave a median 0.8 of the measured value, and 0.65 to 1.1 for eight in ten. About a quarter of those were measured as diffusivities, which we multiplied by our own heat capacities. For 19 oxide and nitride films the median was 0.8 too, but that range was 0.5 to 1.6, and it predicted the changes between one laboratory's films no better than assuming none. In–Zn and In–Ga–Zn oxides read 0.45 to 0.75, and no oxide of Hf or Zr could be checked. Other temperatures are nearly unchecked, and the cold values can be much lower still, as Si₃N₄'s was at 100 K.", "numerical_tests": "In tests on three to fourteen oxide cells each, other k-points, a higher cutoff or HSE06 moved the value at 300 K by under 2%. Twice the atoms moved Al₂O₃'s by 2%, and SiO₂'s by −1 ± 8%. VASP's force constants, with our own sum, agreed within 3% in two cells.", "cautions": ["Some of these results are doubtful; see the notes after them."], "at_300_k_w_per_m_k": 1.26, "its_standard_error_over_the_cells": 0.03, "by_cell_at_300_k_w_per_m_k": {"1": 1.29, "2": 1.19, "3": 1.26, "4": 1.22, "5": 1.37, "6": 1.21}, "thermal_diffusivity_at_300_k_mm2_per_s": 0.564, "by_temperature_w_per_m_k": {"100 K": 0.498, "150 K": 0.779, "200 K": 0.99, "250 K": 1.14, "300 K": 1.26, "400 K": 1.41, "500 K": 1.49, "600 K": 1.55}, "notes_on_the_results": {"cautions": ["In cells 1, 2, 3, 4 and 5, halving or doubling the Gaussian changes the value at 100 K by 11 to 12%."]}}, "minimum_thermal_conductivity": {"method": "Cahill and Pohl's formula, for comparison, with the speeds of sound from Voigt's averages of VASP's r²SCAN+rVV10 elastic constants. For those a learned potential proposed how the ions follow a strain.", "known_error": "For about 75 oxides and nitrides, the value at 300 K was a median 1.0 times the measured one, and 0.7 to 1.6 for eight in ten. Such cells' Young's moduli average about a fifth under the measured ones, so the speeds are probably a tenth low.", "longitudinal_and_transverse_speeds_km_per_s": [8.33, 4.71], "at_300_k_w_per_m_k": 1.5, "at_high_temperature_w_per_m_k": 2.0}, "thermodynamics": {"method": "Our harmonic sums over the same r²SCAN+rVV10 modes of our DFT code, at constant volume.", "known_error": "They weren't checked against measurements. They leave out anharmonicity, expansion, the glass transition and the configurational entropy.", "heat_capacity_j_per_g_k": {"100 K": 0.214, "150 K": 0.383, "200 K": 0.534, "250 K": 0.662, "300 K": 0.767, "400 K": 0.919, "500 K": 1.02, "600 K": 1.08}, "vibrational_entropy_at_300_k_j_per_k_and_mole_of_atoms": 12.1, "zero_point_energy_mev_per_atom": 101.0}, "vibrations": {"method": "Our sums over the same harmonic r²SCAN+rVV10 modes and Allen–Feldman diffusivities of our DFT code, with the cells pooled. A participation ratio is 1 where all atoms share a mode's energy equally.", "known_error": "They weren't checked against measurements. In four cells of various glasses, VASP's wavenumbers agreed within about 5 cm⁻¹ (root mean square). So small a cell describes the lowest band poorly, and overstates a localised mode's participation ratio.", "columns": ["per cent of the modes", "their mean diffusivity in mm²/s", "per cent of the conductivity at 300 K", "their mean participation ratio at Γ", "per cent of the infrared intensity at Γ, by the Born charges of every cell"], "by_wavenumber_per_cm": {"0 to 100": [1.8, 1.587, 8.5, 0.29, 0.1], "100 to 200": [9.8, 0.796, 22.0, 0.44, 1.3], "200 to 300": [13.6, 0.685, 24.3, 0.47, 2.9], "300 to 400": [13.5, 0.59, 18.8, 0.46, 5.1], "400 to 500": [11.1, 0.482, 10.9, 0.46, 7.5], "500 to 600": [10.5, 0.388, 7.0, 0.39, 11.3], "600 to 700": [10.1, 0.266, 3.7, 0.33, 16.1], "700 to 800": [9.0, 0.242, 2.4, 0.29, 14.8], "800 to 900": [7.0, 0.223, 1.4, 0.2, 11.0], "900 to 1000": [4.8, 0.166, 0.5, 0.12, 8.5], "1000 to 1100": [4.2, 0.145, 0.3, 0.1, 7.9], "1100 to 1200": [2.4, 0.131, 0.1, 0.06, 5.3], "1200 to 1300": [0.9, 0.107, 0.0, 0.04, 2.4], "1300 to 1400": [0.7, 0.058, 0.0, 0.03, 3.0], "1400 to 1500": [0.4, 0.076, 0.0, 0.04, 1.6], "1500 to 1600": [0.2, 0.023, 0.0, 0.02, 0.7], "1800 to 1900": [0.1, 0.016, 0.0, 0.02, 0.5]}}, "dielectric_response": {"method": "Perturbation theory in r²SCAN+rVV10 by our DFT code, on a shifted 2×2×2 mesh, with the ions' part from the harmonic modes at Γ. One soft mode can dominate that part in a cell, so these are medians over every cell.", "known_error": "These weren't themselves checked against measurements. In 356 oxide cells both constants were a median 2% above those of a method in VASP, whose static constant erred by about 25% against measured oxides. That one was 1.6 to 1.8 times too high for five of nine films with much La or Zr, and only 0.4 to 0.6 of the four highest measured constants, those of Nb₂O₅, SrTa₂O₆, LaLuO₃ and a bismuth borate.", "electronic_dielectric_constant": 3.17, "static_dielectric_constant": 7.62, "mean_born_charges_e": {"Al": 2.73, "B": 2.04, "N": -2.21, "O": -1.89, "Si": 3.1}}, "notes_on_the_results": {"caution": ["In these cells, as last relaxed in r²SCAN+rVV10 by our DFT code, boron has only two neighbours within 2 Å at 2 of 28 sites. The learned potential's fast quench often leaves such atoms, which a real glass needn't have. In r²SCAN+rVV10, cells with them typically have a harmonic mode at 1,800 to 2,100 cm⁻¹, which cells without them lack."]}, "run_times": ["r²SCAN+rVV10 relaxation, perturbation theory with a field and Allen–Feldman sums in our DFT code, 6 runs (97 to 101 atoms): 311 to 407 s each on 16 vCPUs (AMD EPYC)."]}